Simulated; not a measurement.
{"formula": "RbNaFe2Cl6", "space_group": "C2/c", "property": "electric field gradients and quadrupole couplings", "method": {"name": "r²SCAN+U+rVV10 (U = 2.5 eV on Fe)", "program": "dft", "known_error": "In our tests on 74 crystals, none a known magnet or with a U, 83 quadrupole couplings lay typically 10% from the measured ones, but small ones can be far off, and in four salts with nearly degenerate d orbitals Fe's Mössbauer splittings were mostly 1.6 to 3 times too large."}, "notes": ["The gradients are for atoms at rest. Vzz is the tensor's principal value of largest size. A coupling is the size of eQVzz/h, for the isotope's tabulated quadrupole moment Q (Stone, IAEA, INDC(NDS)-0833, 2021). A site's number counts its element's sites in the structure's order.", "The gradients are those of the magnetic state, whose order, uneven filling of the orbitals or slight distortion can give a site a gradient or an asymmetry that the structure's symmetry forbids. Where it makes a site's atoms differ, the largest is given. An NQR line leaves out the hyperfine field of that order, which would split it.", "The remaining notes are on the crystal's structure and ground state.", "In our tests on five chlorides and bromides, the gap in r²SCAN with a U was up to 1.5 eV too narrow.", "r²SCAN+U+rVV10 can choose the wrong magnetic order, or give one to a crystal that really has none."], "caution": "The crystal's structure or ground state is in some doubt; see the notes after the results.", "values": {"sites": {"Rb": {"Vzz_1e21_V_per_m2": 1.57, "asymmetry": 0.35, "isotope": "87Rb", "quadrupole_coupling_size_MHz": 5.07, "highest_NQR_line_MHz": 2.59}, "Na": {"Vzz_1e21_V_per_m2": 0.2, "asymmetry": 0.76, "isotope": "23Na", "quadrupole_coupling_size_MHz": 0.515, "highest_NQR_line_MHz": 0.281}, "Fe": {"Vzz_1e21_V_per_m2": 16.4, "asymmetry": 0.24}, "Cl1": {"Vzz_1e21_V_per_m2": 8.14, "asymmetry": 0.16, "Vzz_axis": "towards a neighbouring Fe", "isotope": "35Cl", "quadrupole_coupling_size_MHz": 16.1, "highest_NQR_line_MHz": 8.08}, "Cl2": {"Vzz_1e21_V_per_m2": 8.73, "asymmetry": 0.67, "Vzz_axis": "at 25° to its shortest bond (to Fe)", "isotope": "35Cl", "quadrupole_coupling_size_MHz": 17.2, "highest_NQR_line_MHz": 9.25}, "Cl3": {"Vzz_1e21_V_per_m2": 8.1, "asymmetry": 0.09, "Vzz_axis": "towards a neighbouring Fe", "isotope": "35Cl", "quadrupole_coupling_size_MHz": 16.0, "highest_NQR_line_MHz": 8.01}}}, "structure": {"cell": {"a": 13.426, "b": 11.569, "c": 7.102, "beta": 103.19}, "sites": [["Rb", "4e", 0, 0.1765, 0.25], ["Na", "4e", 0, 0.5943, 0.25], ["Fe", "8f", 0.2218, 0.1001, 0.7497], ["Cl", "8f", 0.1066, 0.412, 0.13], ["Cl", "8f", 0.144, 0.0344, 0.0045], ["Cl", "8f", 0.1511, 0.2739, 0.6477]], "relaxed_in": "r²SCAN+U+rVV10 (U = 2.5 eV on Fe)", "starting_structure": "a calculated one from the Alexandria database"}, "ground_state": {"method": "r²SCAN+U+rVV10", "program": "dft", "energy_above_hull_meV_per_atom": 55, "magnetic_order": "antiferromagnetic"}, "notes_on_the_results": {"notes": ["By Löwdin's projections, Cl1's p orbital along the axis of Vzz holds 1.81 electrons, and the two across it 1.94 each on average; Cl2's p orbital along the axis of Vzz holds 1.81 electrons, and the two across it 1.93 each on average; Cl3's p orbital along the axis of Vzz holds 1.81 electrons, and the two across it 1.94 each on average. These counts move charge from anions to cations, so they compare only between sites with like neighbours, and to about 0.03 electron. In our tests an imbalance of under 0.2 electron followed the gradient poorly.", "The remaining notes are on the crystal's structure and ground state.", "The electrons with a U may settle in several states, and this is the lowest that a search found in this cell."]}, "run_times": {"this_property": ["r²SCAN+U+rVV10 single point with electric field gradients (20 atoms, 90 k-points, spin-polarised): 36 s on 16 vCPUs (AMD EPYC).", "r²SCAN+U+rVV10 single point (20 atoms, 90 k-points, spin-polarised): 47 s on 16 vCPUs (AMD EPYC).", "Together these used 22 vCPU-minutes."]}}